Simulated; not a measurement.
{"formula": "ZnRu2O6", "space_group": "P321", "property": "magnetic ground state among collinear orders", "method": {"name": "r²SCAN", "program": "dft", "known_error": "On oxides and halides that come out as metals without a U in our tests, it told rightly whether a magnet has a net moment or is an antiferromagnet in 25 of 44, and gave moments to 32 of 38 that have no magnetic order. Its competing phases and elements may have used one too. Put on one zero, their energies agreed within 0.13 meV per atom in nine of ten, but about one magnetic run in fifty ended in another state."}, "notes": ["The moments are spins alone, and a site's is that within a sphere whose radius is about 0.4 of its atom's shortest bond. That holds only a third to three quarters of a 4d or 5d ion's spin.", "A label such as Ru1 counts that element's sites, in the structure's order.", "The polarisation is averaged over about 0.1 eV, and is negative since it favours the spin of the negative moments.", "Without a U, r²SCAN can turn an insulating oxide or halide with moments into a metal.", "r²SCAN can give a metal moments that are too large, or that the real one lacks, and can choose the wrong order."], "caution": "Some of these results are doubtful; see the notes after them.", "values": {"magnetic_order": "ferrimagnetic", "kind_of_order_is_decided_in_this_method": true, "net_moment_μB_per_formula_unit": 0.01, "magnetisation_T": 0.001, "site_moments_μB": {"Ru1": -1.14, "Ru2": 1.15, "O1": -0.1, "O2": 0.09}, "spin_polarisation_at_fermi_level_percent": -4, "list_of_orders": [{"order": "the ground state's order (spins opposed in all of the Ru1–Ru2 pairs at 3.58 Å and none of the Ru2–Ru2 pairs at 4.76 Å)", "energy_meV_per_magnetic_atom": -157}, {"order": "spins opposed in 7/9 of the Ru1–Ru2 pairs at 3.58 Å and none of the Ru2–Ru2 pairs at 4.76 Å", "energy_meV_per_magnetic_atom": -114}, {"order": "spins opposed in 2/3 of the Ru1–Ru2 pairs at 3.58 Å and 2/3 of the Ru2–Ru2 pairs at 4.76 Å", "energy_meV_per_magnetic_atom": -96}, {"order": "parallel spins (0.4 μB on Ru)", "energy_meV_per_magnetic_atom": 0}]}, "structure": {"cell": {"a": 8.578, "c": 4.321}, "sites": [["Zn", "1a", 0, 0, 0], ["Zn", "2d", "1/3", "2/3", 0.4996], ["Ru", "3e", 0.654, 0, 0], ["Ru", "3f", 0.3202, 0, 0.5], ["O", "6g", 0.1023, 0.5439, 0.7496], ["O", "6g", 0.1105, 0.8797, 0.7548], ["O", "6g", 0.2155, 0.7805, 0.254]], "relaxed_in": "r²SCAN", "starting_structure": "a calculated one from the Alexandria database"}, "ground_state": {"method": "r²SCAN", "program": "dft", "energy_above_hull_meV_per_atom": 45}, "notes_on_the_results": {"notes": ["By their coarse meshes of k-points, the list's energies can be several meV off.", "The crystal lies 45 meV per atom above another structure of this formula, one built by analogy with a form of MgRu₂O₆, in space group P4_2/mnm.", "Its opposed Ru moments are equal, as in an antiferromagnet, and it counts as ferrimagnetic only because no symmetry relates their sites. Spins are opposed in all of the Ru1–Ru2 pairs at 3.59 Å and in none of the Ru1–Ru1 pairs at 4.32 Å.", "This is the lowest state found from 17 collinear starts. The list's distances and energies, per Ru, are from rougher runs with fewer k-points, on the structure relaxed from parallel spins. With the two compared states relaxed and with the full k-points, this state lies 165 meV per Ru below parallel spins. The list leaves out further states, from −77 up.", "The ground state leaves out spin–orbit coupling, which is strong on Ru, and can change or remove the moments, and with them the order and any gap."]}}